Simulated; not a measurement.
{"formula": "CaEu2B10O19", "space_group": "C2", "property": "relaxed structure and formation energy", "method": {"name": "r²SCAN", "program": "dft", "known_error": "On oxides and halides in our tests, it missed measured formation enthalpies by 0.07 eV per atom and volumes by 1% on average. Its competing phases and elements may have used any of our builds. Put on one zero, their energies agreed within 0.13 meV per atom in nine of ten, but about one magnetic run in fifty ended in another state."}, "notes": ["A learned potential took the relaxation's first steps, and DFT finished it. No distortion of lower symmetry was looked for, except any that an order of spins or orbitals brings, so the crystal may be unstable against one.", "The hull is built from a list of measured and predicted phases of these elements, in the same method. Most of those were relaxed by a learned potential and then loosely by DFT, which in a few left the potential's cell as it was.", "A label such as B1 counts that element's sites, in the structure's order.", "Our list of phases has no other structure of this formula, so none was compared.", "r²SCAN puts Eu's filled 4f levels too high, which narrows the gap of a compound of divalent Eu or closes it, and its volume can be 5% too small. It also binds trivalent Eu too weakly, by about 0.6 eV for each Eu atom beyond its usual error, in our test against measurement.", "Beside the open 4f shell of trivalent Ce, Eu or Yb, the gap in r²SCAN usually opens at the 4f levels, and was 4 to 8 times too narrow in our tests on five oxides.", "r²SCAN can choose the wrong magnetic order, or give one to a crystal that really has none."], "caution": "Some of these results are doubtful; see the notes after them.", "values": {"formation_energy_eV_per_atom": -2.802, "energy_above_hull_meV_per_atom": 3, "cohesive_energy_eV_per_atom": 6.62, "band_gap_eV": 0.28, "gap_is_direct": false, "least_direct_gap_eV": 0.31, "density_g_per_cm3": 3.93, "volume_Å3_per_atom": 9.99, "magnetic_order": "ferromagnetic", "kind_of_order_is_decided_in_this_method": false, "net_moment_μB_per_formula_unit": 12.0, "dimensions_of_bonding": 3, "is_polar": true, "nearest_neighbours_Å": {"B–O": 1.34, "Eu–O": 2.21, "Ca–O": 2.32}, "neighbours": {"Ca": "8 O (4 at 2.32, 2 at 2.43 and 2 at 2.68 Å)", "Eu": "10 O at 2.21 to 2.77 Å [1 more O at 3.41 Å]", "B1 and B5": "3 O at 1.34 to 1.39 Å", "B2, B3 and B4": "4 O at 1.44 to 1.51 Å", "O1, O3 and O8": "2 B at 1.38 to 1.51 Å (118 to 142° apart) and 2 Eu at 2.58 to 2.77 Å", "O2": "2 B at 1.46 Å (118° apart), 1 Ca at 2.32 Å and 1 Eu at 2.66 Å", "O4, O5 and O10": "2 B at 1.35 to 1.49 Å (113 to 121° apart) and 1 Eu at 2.45 to 2.63 Å", "O6 and O7": "2 B at 1.38 to 1.47 Å (120 to 124° apart) and 1 Ca at 2.32 to 2.43 Å", "O9": "1 B at 1.34 Å, 1 Eu at 2.21 Å and 1 Ca at 2.68 Å"}, "shortest_distances_of_other_pairs_Å": {"Ca–B": 2.88, "Eu–B": 3.06, "Ca–Eu": 3.87}, "lowest_mixture_of_other_formulas": [{"formula": "Eu3B8O16", "space_group": "P-1", "share_of_atoms": 0.562, "formation_energy_eV_per_atom": -2.88, "structure_is_by_analogy": true}, {"formula": "CaB4O7", "space_group": "P2_1/c", "share_of_atoms": 0.25, "formation_energy_eV_per_atom": -2.802, "structure_is_from": "the Materials Project"}, {"formula": "CaB6O10", "space_group": "P2_1/c", "share_of_atoms": 0.177, "formation_energy_eV_per_atom": -2.732, "structure_is_from": "the Materials Project"}, {"formula": "O2", "space_group": "C2/m", "share_of_atoms": 0.01, "formation_energy_eV_per_atom": -0.028, "structure_is_from": "the Materials Project"}], "energy_above_that_mixture_meV_per_atom": 3}, "structure": {"cell": {"a": 10.896, "b": 6.51, "c": 9.016, "beta": 91.77}, "sites": [["Ca", "2a", 0, 0.0059, 0], ["Eu", "4c", 0.1577, 0.182, 0.6434], ["B", "4c", 0.0424, 0.5114, 0.3416], ["B", "4c", 0.0726, 0.8811, 0.3745], ["B", "4c", 0.1109, 0.7502, 0.7708], ["B", "4c", 0.1768, 0.2029, 0.2952], ["B", "4c", 0.2336, 0.2119, 0.0271], ["O", "2b", 0, 0.9555, 0.5], ["O", "4c", 0.0106, 0.899, 0.7549], ["O", "4c", 0.0735, 0.31, 0.3715], ["O", "4c", 0.0701, 0.5422, 0.7211], ["O", "4c", 0.1178, 0.6663, 0.3884], ["O", "4c", 0.147, 0.1897, 0.1363], ["O", "4c", 0.1455, 0.7438, 0.9297], ["O", "4c", 0.1842, 0.0021, 0.3678], ["O", "4c", 0.1936, 0.1941, 0.8853], ["O", "4c", 0.212, 0.8205, 0.6812]], "relaxed_in": "r²SCAN", "before_relaxation": {"source": "a guess, made by putting other elements into another crystal's structure, and relaxing or resizing it with learned potentials", "space_group": "C2", "cell": {"a": 10.94, "b": 6.53, "c": 9.018, "beta": 91.79}, "sites": [["Ca", "2a", 0, 0, 0], ["Eu", "4c", 0.1591, 0.1812, 0.6425], ["B", "4c", 0.04, 0.5118, 0.3402], ["B", "4c", 0.0704, 0.8807, 0.374], ["B", "4c", 0.1149, 0.7504, 0.7696], ["B", "4c", 0.1729, 0.2043, 0.2944], ["B", "4c", 0.2314, 0.2093, 0.0265], ["O", "2b", 0, 0.9485, 0.5], ["O", "4c", 0.0146, 0.8987, 0.7539], ["O", "4c", 0.0703, 0.3111, 0.3697], ["O", "4c", 0.0745, 0.5442, 0.7161], ["O", "4c", 0.118, 0.6666, 0.3813], ["O", "4c", 0.1446, 0.1871, 0.1358], ["O", "4c", 0.1487, 0.742, 0.9292], ["O", "4c", 0.181, 0.0049, 0.369], ["O", "4c", 0.1894, 0.1878, 0.8853], ["O", "4c", 0.2164, 0.8224, 0.6815]]}}, "notes_on_the_results": {"notes": ["Through its 8 O, Ca shares edges with 2 Eu and 4 B, and corners with 6 B. Through its 10 O, Eu shares a face with 1 Eu, edges with 1 Ca and 6 B, and corners with 2 Eu and 7 B. Through its 3 to 4 O, each B shares edges with 0 to 1 Ca and 0 to 3 Eu, and corners with 0 to 1 Ca, 0 to 3 Eu and 2 to 4 B (B–O–B 113 to 142°).", "The formation energy is relative to fcc Ca, distorted bcc Eu (antiferromagnetic in r²SCAN), α-rhombohedral B and O₂ molecules.", "The relaxed crystal is itself among the listed phases, one built by analogy with a form of CaPr₂B₁₀O₁₉.", "Its Eu has a moment of about 6 μB, which marks it as trivalent, or nearly so. The real trivalent ion has no moment in its ground state, since its orbital moment, which is left out here, cancels its spin. r²SCAN also puts its one empty majority-spin 4f level at or just above the Fermi level, which closes any real gap or makes it far too narrow.", "The magnetic order is undecided, since the lowest states are too close to rank with confidence.", "The gap depends on the order: in r²SCAN and on the same k-points, another state, with opposed spins and no net moment, has a gap that is 0.07 eV wider.", "The band gap is indirect, from the zone-boundary point k = (0, 0, 0.5) to Γ. Both edges of the gap belong to the majority spin. The least direct gap within one spin lies at the zone-boundary point k = (0.5, 0.5, −0.5). Here k is in the reciprocal axes of the conventional cell."]}, "run_times": {"relaxation_and_ground_state": ["The learned potential PET-OMat, first guess at the structure, which DFT may not use (32 atoms): 16 s on 4 vCPUs (AMD EPYC).", "r²SCAN single point, 15 runs (spin-polarised): from 15 s (64 atoms, 36 k-points, light settings) to 82 s (32 atoms, 128 k-points) on 16 vCPUs, summing to 9.8 min.", "r²SCAN relaxation, 3 runs (spin-polarised, 6 steps): from 53 s (32 atoms, 64 k-points) to 2.0 min (64 atoms, 60 k-points) on 16 vCPUs (Intel Xeon), summing to 4.8 min.", "r²SCAN single point with band energies, 2 runs (32 atoms, 120 k-points, spin-polarised): 30 s (bands at 56 k-points) and 1.7 min (bands at 125 k-points) on 16 vCPUs.", "Together these used 4.5 vCPU-hours."]}}